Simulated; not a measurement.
{"formula": "La5V2O12", "space_group": "C2", "property": "Bader charges", "method": {"name": "r²SCAN+U (U = 1 eV on V), with Bader's analysis of the density", "program": "our DFT code", "known_error": "In our tests on over 100 crystals, our DFT code's and VASP's mean charges of an element differed by 0.01 e in the median, and by about 0.3 e at most, in perchlorates, where our DFT code's match a calculation with all the electrons."}, "notes": ["Sites are numbered by element in the order of the structure's list, and are given only where an element's atoms differ by 0.05 e or more.", "A Bader charge is not an oxidation state: in a salt it's usually smaller, and in an alloy it also counts how the atoms share the space.", "Our own script averages the atoms' charges, and gives any maximum of the density on a bond between two like atoms of a non-metal or metalloid to those atoms.", "The remaining notes are on the crystal's structure and ground state.", "r²SCAN+U can choose the wrong magnetic order, or give one to a crystal that really has none.", "A U can give moments to a compound with one d electron that really has none, as it does the metal SrVO₃, and VO₂, whose ions really pair.", "With a U, an order of the d orbitals can distort a crystal far more than it really does."], "caution": "The crystal's structure or ground state is in some doubt; see the notes after the results.", "structure": {"cell": {"a": 12.693, "b": 6.089, "c": 7.764, "beta": 107.44}, "sites": [["La", "2a", 0, 0, 0], ["La", "4c", 0.1879, 0.4974, 0.8554], ["La", "4c", 0.1917, 0.4995, 0.3353], ["V", "2b", 0, 0.2006, 0.5], ["V", "2b", 0, 0.7274, 0.5], ["O", "4c", 0.0013, 0.5022, 0.3333], ["O", "4c", 0.0015, 0.0182, 0.672], ["O", "4c", 0.1501, 0.2599, 0.5726], ["O", "4c", 0.1507, 0.7478, 0.573], ["O", "4c", 0.1552, 0.7502, 0.0808], ["O", "4c", 0.1557, 0.2483, 0.0816]], "relaxed_in": "r²SCAN+U (U = 1 eV on V)", "starting_structure": "a calculated one from the Alexandria database"}, "values": {"mean_charges_e": {"La": 2.16, "V": 2.25, "O": -1.27}, "charges_of_unlike_sites_e": {"La1": 2.19, "La2": 2.13, "La3": 2.17, "V1": 2.34, "V2": 2.16, "O1": -1.26, "O2": -1.12, "O3": -1.24, "O4": -1.25, "O5": -1.39, "O6": -1.38}, "mean_basin_volumes_Å3": {"La": 18.9, "V": 6.9, "O": 14.8}}, "ground_state": {"method": "r²SCAN+U", "program": "our DFT code", "energy_above_hull_meV_per_atom": 26, "magnetic_order": "ferromagnetic", "kind_of_order_is_decided_in_this_method": false}, "notes_on_the_results": {"notes": ["The remaining notes are on the crystal's structure and ground state.", "The crystal's relaxation began in space group C2/m with 19 atoms in the primitive cell, and didn't keep that symmetry.", "The magnetic order is undecided, since the lowest states are too close to rank with confidence.", "The gap depends on the order: in r²SCAN+U and on the same k-points, another state, with opposed spins and no net moment, has a gap that is 0.06 eV wider."]}, "run_times": {"this_property": ["Our DFT code, r²SCAN+U single point with Bader charges (19 atoms, 144 k-points, spin-polarised): 36 s on 16 vCPUs (AMD EPYC)."]}}